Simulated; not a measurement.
{"subject": "Segregation of As in place of Si to the coincidence interface of tetragonal MoSi2(110) with N-terminated WC-type TaN(0001)", "series": ["Guests in place of Si at the coincidence interface of tetragonal MoSi2(110) with N-terminated WC-type TaN(0001), in which the guest changes", "As in place of Si at the interfaces of MoSi2 (C11b), in which the other material or the faces that meet changes"], "method": "Plane-wave PAW r²SCAN, at a cutoff of 510 eV, with no spin–orbit coupling, zero-point energy or entropy. The periodic cell has 141 sites and one guest for every 0.71 nm² of the interface, 9.0 Å from its images. Its size is fixed, and its second interface, whose atoms are held, is 14.3 Å away across the MoSi2. The learned potential PET-MAD proposed forms at the interface from 72 starts. r²SCAN relaxed 7 of those forms, mostly the likeliest to be lowest. The perfect crystal, in a cell of 81 sites, was searched likewise. Throughout, the perfect crystal included, the guest replaces one Si atom. It may prefer another sort of site, which isn't compared here. A guest beside a vacancy wasn't tried, and a large one may lie lower there. Nor was it tried on the sites of the TaN or inside that, where it may lie lower. Relaxations ran to 0.015 eV/Å, looser than the program's default, on 6 k-points with a Gaussian smearing of 0.25 eV. Each energy is a single point on 33 k-points, at a smearing of 0.15 eV, with a search for lower electronic states, extrapolated to no smearing. In those the program solves a few k-points and interpolates to the rest, which isn't its default, and the search's trials take a coarser mesh. The other cells' meshes are about as dense. The other methods are such single points on r²SCAN's lowest structures, scaled to their own volume of MoSi2: PBEsol (480 eV, lengths × 0.9978) and RPBE (480 eV, lengths × 1.0101). Neighbours are an element's atoms up to 1.25 times as far as its nearest. A segregation energy is a form's energy less that of the guest's lowest form in the perfect crystal, so a negative one means that the interface binds it. The perfect crystal's lowest form was also relaxed in r²SCAN in a cell of 432 sites. That changes its lowest energy by -0.05 eV in r²SCAN, -0.05 eV in PBEsol and -0.05 eV in RPBE, and the segregation energies count from there. Whether the guest would dissolve or precipitate isn't tested.", "known_errors": "In our tests on 6 cases at interfaces, twice the area moved the lowest segregation energy by 0.04 eV on average (8% of the mean size, and at most 0.11 eV), and the change in the work of separation by 0.07 eV on average (8% of the mean size, and at most 0.18 eV). Harder searches on other potentials found a form over 0.05 eV lower, in the bulk or at the interface, in none of 20 random cases, and on the faces in 4 of 20. None of those tests had a compound wire or SiO2. In MoSi2 and WSi2 a defect's energy can converge slowly with the cell's size. So a weak binding's sign may differ at a lower coverage. ", "lab_check": "Too few measurements could be compared to pass or fail our segregation energies at interfaces. Against the only one, a loosely measured enthalpy at Al's interface with Al₂O₃, r²SCAN bound the guest too weakly, by 57% of the measured size.", "clean_interface": {"method": "r²SCAN", "surface_cells_of_wire_and_partner": [4, 9], "angle_between_their_shortest_lattice_vectors_deg": 0.1, "wire_strain_percent": 0, "partner_principal_strains_percent": [2.8, 2.5], "wire_thickness_A": 14.3, "partner_thickness_A": 10.6, "wire_atoms_in_a_full_layer": 12, "wire_atoms_added_at_the_interface": 6, "wires_outer_layers": [{"atoms": 6, "spacing_from_the_partners_first_layer_A": 1.35}, {"atoms": 12, "spacing_from_the_partners_first_layer_A": 3.45}], "pairs_across_the_interface": {"Mo-N": {"shortest_A": 2.06, "within_2.7_A": {"pairs_per_nm2": 8.5, "mean_A": 2.26}}, "Mo-Ta": {"shortest_A": 2.85, "within_3.89_A": {"pairs_per_nm2": 7.1, "mean_A": 3.18}}, "Si-N": {"shortest_A": 1.71, "within_2.18_A": {"pairs_per_nm2": 9.9, "mean_A": 1.8}}, "Si-Ta": {"shortest_A": 2.56, "within_3.37_A": {"pairs_per_nm2": 7.1, "mean_A": 2.83}}}, "work_of_separation_J_m2": 3.42, "parted_face": "The faces keep the interface's own arrangement or number of atoms, so they aren't both perfect.", "work_of_adhesion_against_a_perfect_face_J_m2": 2.63, "work_of_parting_one_layer_within_the_wire_J_m2": 4.0, "found_by": "learned potentials' searches over translations and the number of the wire's formula units, with the lowest forms relaxed in r²SCAN. The orientation and termination were chosen, and the interface was kept sharp.", "antisites": "The clean interface already has Si near a site of the crystal's Mo (0.3 Å from the plane). Sites here are named by their atoms in the clean cell. So a guest or vacancy in such an atom's place is really on the other sublattice, and its binding includes that antisite's removal, while the other element in its place restores the crystal's order."}, "in_the_perfect_crystal": [{"form": "in place of Si", "r²SCAN": {"site_without_the_guest": {"neighbours": "9 Si at a mean 2.88 Å and 5 Mo at a mean 2.60 Å", "Voronoi_volume_A3": 13.4}, "guest_to_neighbours_A": {"Mo": [2.6, 2.6, 2.6, 2.6, 2.63], "Si": [2.64, 2.69, 2.69, 2.69, 2.69, 3.22, 3.22, 3.22, 3.22]}, "guest_Voronoi_volume_A3": 13.8, "largest_move_of_the_host_A": 0.06, "guest_Bader_charge_e": -0.54}}], "at_the_interface": [{"form": "in place of Si, 2.0 Å from the plane (the roomiest site)", "such_places_per_nm2": 1.41, "r²SCAN": {"site_without_the_guest": {"neighbours": "4 Si at a mean 2.54 Å and 4 Mo at a mean 2.61 Å", "Voronoi_volume_A3": 16.4}, "guest_to_neighbours_A": {"Mo": [2.58, 2.6, 2.7, 2.71], "Si": [2.58, 2.59, 2.65, 2.82], "N": [3.43, 3.91, 4.18]}, "guest_Voronoi_volume_A3": 17.4, "largest_move_of_the_host_A": 0.13, "guest_Bader_charge_e": -0.49, "segregation_energy_eV": -0.78}}, {"form": "in place of Si, 2.1 Å from the plane", "such_places_per_nm2": 1.41, "r²SCAN": {"site_without_the_guest": {"neighbours": "4 Si at a mean 2.55 Å and 4 Mo at a mean 2.60 Å", "Voronoi_volume_A3": 15.7}, "guest_to_neighbours_A": {"Mo": [2.6, 2.61, 2.66, 2.7], "Si": [2.6, 2.61, 2.64, 2.78], "N": [3.44, 3.87, 4.06]}, "guest_Voronoi_volume_A3": 17.1, "largest_move_of_the_host_A": 0.54, "guest_Bader_charge_e": -0.48, "segregation_energy_eV": -0.73}}, {"form": "in place of Si, 2.0 Å from the plane", "such_places_per_nm2": 1.41, "r²SCAN": {"site_without_the_guest": {"neighbours": "4 Si at a mean 2.63 Å, 5 Mo at a mean 2.65 Å and 3 N at a mean 3.92 Å", "Voronoi_volume_A3": 15.5}, "guest_to_neighbours_A": {"Mo": [2.56, 2.63, 2.68, 2.68, 2.73], "Si": [2.57, 2.63, 2.81, 2.85], "N": [3.33, 4.08, 4.14]}, "guest_Voronoi_volume_A3": 16.2, "largest_move_of_the_host_A": 0.1, "guest_Bader_charge_e": -0.54, "segregation_energy_eV": -0.66}}, {"form": "in place of Si, 2.0 Å from the plane", "such_places_per_nm2": 1.41, "r²SCAN": {"site_without_the_guest": {"neighbours": "5 Mo at a mean 2.59 Å, 4 Si at a mean 2.65 Å and 2 N at a mean 3.77 Å", "Voronoi_volume_A3": 14.6}, "guest_to_neighbours_A": {"Mo": [2.48, 2.53, 2.65, 2.66, 2.68], "Si": [2.57, 2.62, 2.71, 2.91, 3.21], "N": [3.35, 4.14]}, "guest_Voronoi_volume_A3": 15.0, "largest_move_of_the_host_A": 0.09, "guest_Bader_charge_e": -0.54, "segregation_energy_eV": -0.51}}, {"form": "in place of Si, 2.1 Å from the plane", "such_places_per_nm2": 1.41, "r²SCAN": {"site_without_the_guest": {"neighbours": "5 Si at a mean 2.56 Å and 4 Mo at a mean 2.58 Å", "Voronoi_volume_A3": 13.7}, "guest_to_neighbours_A": {"Si": [2.34, 2.6, 2.63, 2.69, 2.85], "Mo": [2.54, 2.57, 2.7, 2.7]}, "guest_Voronoi_volume_A3": 14.8, "largest_move_of_the_host_A": 0.21, "guest_Bader_charge_e": -0.7, "segregation_energy_eV": -0.3}}, {"form": "in place of Si, 2.1 Å from the plane", "such_places_per_nm2": 1.41, "r²SCAN": {"site_without_the_guest": {"neighbours": "5 Si at a mean 2.55 Å and 4 Mo at a mean 2.59 Å", "Voronoi_volume_A3": 13.7}, "guest_to_neighbours_A": {"Mo": [2.5, 2.64, 2.67, 2.71], "Si": [2.58, 2.61, 2.68, 2.7, 2.72, 3.21]}, "guest_Voronoi_volume_A3": 15.8, "largest_move_of_the_host_A": 1.05, "guest_Bader_charge_e": -0.55, "segregation_energy_eV": 0.11}}, {"form": "in place of Si, on the plane (the tightest site)", "such_places_per_nm2": 1.41, "r²SCAN": {"site_without_the_guest": {"neighbours": "3 N at a mean 1.84 Å", "Voronoi_volume_A3": 13.0}, "guest_off_that_site_A": 0.93, "guest_to_neighbours_A": {"N": [1.88, 1.98], "Si": [2.48, 2.77, 2.97], "Mo": [2.5]}, "guest_Voronoi_volume_A3": 13.9, "largest_move_of_the_host_A": 0.32, "guest_Bader_charge_e": 0.64, "segregation_energy_eV": 0.81}}], "lowest_form": {"segregation_energy_eV": {"r²SCAN": -0.78, "PBEsol": -0.75, "RPBE": -0.77}, "agreement": "The methods agree on the sign. In r²SCAN, PBEsol and RPBE the interface binds the guest. They span 0.03 eV, or 4% of the largest."}, "cohesion": {"method": "The cell is parted between its two materials by 13 Å of vacuum, with a dipole correction, and relaxed. The change in the work of separation is the guest's energy on the faces less that in its lowest form at the interface (Rice and Wang's measure), so a positive one strengthens it and a negative one embrittles it. This is ideal brittle parting, with no plasticity, and it matters only as far as the guest gathers there. r²SCAN relaxed 4 of the potential's forms on the faces. The two materials stay joined at the cell's second interface.", "lab_check": "This sort missed its lab check, of the sign of a guest's effect on adhesion. With the guest in the lowest form that counted on either face, r²SCAN (in some cases r²SCAN+rVV10) had the right sign in 12 of 13 cases where it lowers a measured adhesion, and in 6 of 11 where it raises one (3 of 11 before we found values on oxides' faces unsound, and stopped counting them). With the guest kept on the wire's face those were 9 of 13 and 9 of 11. Most of the measurements are loose, and a bare face can be far more reactive than a real one.", "doubts": ["Some of these results are doubtful; see the notes after them."], "with_the_guest_on_the_face_of_the_wire": {"form": "in place of Si, in the outermost plane of the face of MoSi2", "r²SCAN": {"site_without_the_guest": {"neighbours": "3 Si at a mean 2.63 Å and 2 Mo at a mean 2.53 Å"}, "guest_off_that_site_A": 0.37, "guest_to_neighbours_A": {"Si": [2.44, 2.6], "Mo": [2.55, 2.77]}, "largest_move_of_the_host_A": 0.34, "guest_Bader_charge_e": -0.63, "change_in_work_function_eV": 0.1, "segregation_energy_eV": -2.14}, "change_in_work_of_separation_eV_per_guest": {"r²SCAN": -1.36, "PBEsol": -1.17, "RPBE": -1.26}, "at_this_coverage": {"r²SCAN": {"J_m2": -0.31, "percent_of_the_clean_work": -9.0}}, "agreement": "The methods agree on the sign. In r²SCAN, PBEsol and RPBE it lowers the work of this parting, which may not be the easiest. They span 0.19 eV, or 14% of the largest."}, "with_the_guest_on_the_face_of_the_other_material": "No form there counted, so there's no value, though that parting may be the easier one.", "notes_on_the_results": {"doubts": ["In r²SCAN, on the faces, the cell without the guest is magnetic, which may be an artefact.", "So its faces are metastable, and the value of a guest that disturbs them is unsure by up to about 0.9 eV."]}}, "structure": {"about": "The lowest form at the interface, relaxed in r²SCAN, in Å, from the guest outwards. The interface is normal to z.", "cell": [[9.035, 0.0, 0.0], [4.496, 7.837, 0.0], [0.503, -0.389, 24.841]], "atoms": "As 0.00 0.00 0.00; Mo -2.22 1.31 -0.20; Si -2.19 -1.36 -0.12; Si 2.28 -1.18 -0.30; Mo 0.11 -2.59 -0.24; Si -0.05 2.63 -0.29; Mo 2.28 1.42 -0.29; Mo -1.05 -0.62 -2.42; Si 1.20 0.71 -2.45; Si 2.87 0.14 1.71; Si -1.10 1.97 -2.47; Si 1.21 -1.93 -2.48; N -0.70 0.85 3.25; Si -2.02 1.64 2.30; Si 0.01 -3.09 2.11; Si 1.06 3.43 1.54; N 1.00 -1.98 3.22; Mo 2.70 -2.42 1.76; Si -3.32 0.68 -2.43; N 2.47 0.72 3.29; Si -1.03 -3.22 -2.47; Mo 1.18 3.32 -2.45; Mo 3.47 -0.62 -2.45; N -2.11 -1.84 3.28; Si -2.06 -3.86 -0.23; Mo -3.78 -1.01 2.03; Si -2.19 3.84 -0.14; Si -3.31 -1.93 -2.41; Si 4.54 0.16 -0.10; Ta 0.92 -0.12 4.46; Si 3.45 2.00 -2.45; Si 0.05 0.02 -4.71; N -3.44 0.80 3.22; N 0.99 3.36 3.25; Ta -2.04 -0.17 4.53; N -2.04 3.24 3.20; Mo -4.43 -2.62 -0.22; Ta -0.50 2.50 4.52; Si 4.60 2.65 -0.20; Ta -0.56 -2.69 4.57; Si -2.18 -1.27 -4.71; Mo -2.19 1.34 -4.72; Mo 0.08 -2.58 -4.72; Si 0.07 2.66 -4.71; Mo 2.32 1.34 -4.71; Si 2.35 -1.26 -4.72; Ta 2.50 2.49 4.47; Ta 2.48 -2.79 4.56; N -0.53 0.75 5.97; Ta 4.02 -0.09 4.55; N 4.03 3.48 3.23; N 0.98 -1.85 5.97; Ta -3.52 -2.74 4.53; N -5.08 -1.91 3.36; Si -4.46 0.03 -4.72; N 2.47 0.74 5.96; Si -2.20 3.95 -4.70; Si 2.30 3.95 -4.72; N -2.05 -1.87 6.01; Si -5.56 -3.23 -2.42; N 0.99 3.35 5.97; Mo -4.44 -2.57 -4.71; N -3.55 0.75 6.01; Mo 5.72 3.30 -2.45; Si 4.59 2.65 -4.70; Si 1.20 0.69 -6.96; Mo -1.06 -0.62 -6.99; N -2.06 3.35 5.98; Si -1.08 1.98 -6.99; Si 1.18 -1.93 -7.00; Ta 0.98 -0.12 7.38; Ta 5.44 2.53 4.52; Ta -2.04 -0.12 7.39; Si -3.30 0.69 -6.99; Si -1.04 -3.21 -6.99; Mo 1.19 3.29 -6.96; Mo 3.46 -0.61 -6.97; Ta -0.53 2.49 7.38; Ta -0.53 -2.73 7.40; N 3.97 3.37 5.98; Si -3.32 -1.93 -6.97; Si 3.43 1.98 -6.96; N -5.05 -1.85 6.01; Ta 2.47 2.49 7.39; Ta 2.48 -2.73 7.40; Ta 3.98 -0.12 7.41; Ta -3.54 -2.74 7.39; N -0.53 0.76 8.79; N 0.99 -1.86 8.80; N 2.47 0.75 8.83; N -2.04 -1.87 8.79; Si 0.04 0.01 -9.30; N 0.97 3.36 8.79; Si -5.54 -3.22 -6.97; N -3.54 0.75 8.82; Ta 5.48 2.49 7.40; Mo 2.30 1.33 -9.19; Mo 5.71 3.30 -6.96; Si 0.07 2.64 -9.24; Si 2.33 -1.26 -9.24; Mo -2.19 1.34 -9.27; Mo 0.07 -2.57 -9.27; N -2.05 3.36 8.79; Si -2.16 -1.26 -9.36; N 3.97 3.36 8.81; Si -2.23 3.94 -9.19; Si -4.44 0.00 -9.24; Ta 0.96 -0.13 10.26; N -5.05 -1.86 8.80; Si 2.29 3.98 -9.24; Ta -2.01 -0.13 10.22; Mo -4.43 -2.57 -9.19; Ta -0.54 2.51 10.24; Si 4.61 2.66 -9.13; Ta -0.52 -2.71 10.23; Ta 2.47 2.49 10.32; Ta 2.51 -2.75 10.25; Ta 3.98 -0.12 10.32; Ta -3.56 -2.75 10.24; N -0.57 0.73 11.57; Si 1.29 0.74 -11.61; N 0.94 -1.88 11.58; Mo -1.06 -0.62 -11.73; N 2.37 0.69 11.54; Si 1.17 -1.89 -11.62; Si -1.05 1.95 -11.62; N -2.04 -1.87 11.52; Si 3.50 2.02 -11.17; Ta 5.48 2.49 10.30; Mo 1.13 3.33 -11.41; Mo 3.46 -0.69 -11.41; N 0.95 3.37 11.44; N -3.41 0.67 11.46; N -2.06 3.35 11.44; Si -3.49 0.74 -11.67; Si -1.09 -3.40 -11.67; Si -3.25 -1.89 -11.68; N 3.97 3.52 11.46; N -5.05 -1.88 11.45; Si -5.60 -3.25 -11.26; Mo 5.75 3.32 -11.45"}, "run_times": ["relaxations with the learned potential PET-MAD, which propose the guest's sites, 3 runs (81 to 141 atoms): 72 to 218 s each on 16 vCPUs (AMD EPYC, Intel Xeon).", "r²SCAN relaxation, 21 runs (81 to 141 atoms): 58 to 2,112 s each on 8 vCPUs (AMD EPYC, AMD EPYC 9755, Intel Xeon).", "r²SCAN single point, with a search for lower electronic states, in the DFT code, 4 runs (81 atoms): 231 to 473 s each on 8 vCPUs (AMD EPYC, Intel Xeon).", "PBEsol stresses of the perfect crystal, for its lattice, in the DFT code (3 atoms): 20 s on 16 vCPUs (AMD EPYC).", "PBEsol single point, with a search for lower electronic states, in the DFT code, 4 runs (81 atoms): 78 to 196 s each on 8 vCPUs (AMD EPYC).", "RPBE stresses of the perfect crystal, for its lattice, in the DFT code (3 atoms): 19 s on 16 vCPUs (AMD EPYC).", "RPBE single point, with a search for lower electronic states, in the DFT code, 4 runs (81 atoms): 99 to 208 s each on 8 vCPUs (AMD EPYC).", "r²SCAN single point, with a search for lower electronic states, in the DFT code, 2 runs (141 atoms): 48 to 127 s each on one H200.", "r²SCAN single point, with a search for lower electronic states, in the DFT code, 7 runs (141 atoms): 556 to 1,547 s each on 16 vCPUs (AMD EPYC, Intel Xeon).", "PBEsol single point, with a search for lower electronic states, in the DFT code (141 atoms): 314 s on 16 vCPUs (Intel Xeon).", "PBEsol single point, with a search for lower electronic states, in the DFT code, 2 runs (141 atoms): 24 to 34 s each on one H200.", "RPBE single point, with a search for lower electronic states, in the DFT code (141 atoms): 553 s on 16 vCPUs (Intel Xeon).", "RPBE single point, with a search for lower electronic states, in the DFT code, 2 runs (141 atoms): 24 to 45 s each on one H200.", "r²SCAN single point, with a search for lower electronic states, in the DFT code, 3 runs (141 atoms): 670 to 1,815 s each on 32 vCPUs (AMD EPYC, Intel Xeon).", "PBEsol single point, with a search for lower electronic states, in the DFT code, 4 runs (141 to 432 atoms): 24 to 36 s each on one H100.", "RPBE single point, with a search for lower electronic states, in the DFT code, 4 runs (141 to 432 atoms): 21 to 45 s each on one H100.", "rev-vdW-DF2 stresses of the perfect crystal, for its lattice, in the DFT code (3 atoms): 36 s on 16 vCPUs (Intel Xeon).", "rev-vdW-DF2 single point, with a search for lower electronic states, in the DFT code, 2 runs (81 atoms): 112 to 127 s each on 8 vCPUs (AMD EPYC).", "r²SCAN relaxation (432 atoms): 19 s on one H100.", "r²SCAN single point, with a search for lower electronic states, in the DFT code, 2 runs (432 atoms): 55 to 69 s each on one H100.", "rev-vdW-DF2 single point, with a search for lower electronic states, in the DFT code, 2 runs (432 atoms): 22 to 34 s each on one H100."]}